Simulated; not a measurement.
{"series": "ZrO2 with n Mg on cation sites and n anion vacancies, in a cell of 32 formula units, as a (111) film at 0% strain", "what_changes": "the number n", "about": "These values are gathered from the members' own records, and the series may have further members that aren't given here. A pair of members is compared in the methods that have both. The methods disagree on it if two put it in opposite orders, each by more than any stated margin, and it's otherwise too close to tell if one is within that margin. Signs are counted likewise. A percentage is null where the mean size is within the margin. Agreement between methods doesn't show that they're right.", "quantities": [{"quantity": "the monoclinic (P2₁/c) phase's energy over that of the polar phase in the film's named orientation, in meV per formula unit", "methods_and_checks": ["DFT, from structures that the learned potential PET-MAD proposed. Each semilocal functional has its own relaxations, and any other method is a single point on those of r²SCAN+rVV10. A film is a bulk cell, strained from its own composition's stress-free polar phase. This phase takes its lowest orientation on that plane in r²SCAN+rVV10, while the polar one that it's set against isn't turned. The other methods mostly keep that orientation, which needn't be their lowest. The nearest checks against measurements follow, for r²SCAN+rVV10. The tetragonal phase's energy over the monoclinic's at 0 K, against the heats of that change in hot HfO2 and ZrO2: 28% too high on 2 values (mark 30%); the change is 98% off. This missed our marks. Whether the dopants with which one lab found a high remanent polarisation (Y, La, Sr, Ba, Nd, Sm and Er) favour polar over monoclinic HfO2, at 6.25%, more than those with a low one (Al, Ga, In, Mg, Co and Ni): 42 of 42 pairs go the right way. This met our marks. The order within either group wasn't tested. Which way HfO2's phases move with more Y, Sr, Ba, Mg or Ce, against experiment: 5 of 6 go the right way. This met our marks. The wrong one is Mg's."], "members": [{"member": "n = 0 (Zr32O64)", "note": "Its own record lists a doubt. The cell that is listed as the monoclinic phase is strongly distorted, and lies 37% of the way to the tetragonal phase.", "r²SCAN": 27.6, "PBEsol": 36.7, "LDA": 58.0, "HSE06": 16.1}, {"member": "n = 1 (Zr31MgO63)", "note": "Its own record lists a doubt. The cell that is listed as the monoclinic phase is strongly distorted, and lies 40% of the way to the tetragonal phase. In LDA, the monoclinic phase relaxed to a structure nearer to the tetragonal phase.", "r²SCAN": 25.5, "PBEsol": 33.2, "HSE06": 16.8}, {"member": "n = 2 (Zr30Mg2O62)", "note": "The polar phase isn't kept in LDA. Its own record lists a doubt. The cell that is listed as the monoclinic phase is strongly distorted, and lies 32% of the way to the polar phase.", "r²SCAN": 59.9, "PBEsol": 54.4, "HSE06": 63.7}]}, {"quantity": "the tetragonal (P4₂/nmc) phase's energy over that of the polar phase in the film's named orientation, in meV per formula unit", "methods_and_checks": ["DFT, from structures that the learned potential PET-MAD proposed. Each semilocal functional has its own relaxations, and any other method is a single point on those of r²SCAN+rVV10. A film is a bulk cell, strained from its own composition's stress-free polar phase. This phase takes its lowest orientation on that plane in r²SCAN+rVV10, while the polar one that it's set against isn't turned. The other methods mostly keep that orientation, which needn't be their lowest. The nearest checks against measurements follow, for r²SCAN+rVV10. The tetragonal phase's energy over the monoclinic's at 0 K, against the heats of that change in hot HfO2 and ZrO2: 28% too high on 2 values (mark 30%); the change is 98% off. This missed our marks. Whether the dopants with which one lab found a high remanent polarisation (Y, La, Sr, Ba, Nd, Sm and Er) favour polar over monoclinic HfO2, at 6.25%, more than those with a low one (Al, Ga, In, Mg, Co and Ni): 42 of 42 pairs go the right way. This met our marks. The order within either group wasn't tested. Which way HfO2's phases move with more Y, Sr, Ba, Mg or Ce, against experiment: 5 of 6 go the right way. This met our marks. The wrong one is Mg's."], "members": [{"member": "n = 0 (Zr32O64)", "r²SCAN+rVV10": 27.8, "r²SCAN": 31.0, "PBEsol": 27.1, "LDA": 12.6, "HSE06": 32.5}, {"member": "n = 1 (Zr31MgO63)", "r²SCAN+rVV10": 16.3, "r²SCAN": 21.0, "PBEsol": 16.0, "LDA": 0.3, "HSE06": 22.1}, {"member": "n = 2 (Zr30Mg2O62)", "note": "The polar phase isn't kept in LDA.", "r²SCAN": -7.1, "PBEsol": -12.0, "HSE06": -6.1}]}, {"quantity": "the best-oriented polar phase's energy over that of the polar phase in the film's named orientation, in meV per formula unit", "methods_and_checks": ["DFT, from structures that the learned potential PET-MAD proposed. Each semilocal functional has its own relaxations, and any other method is a single point on those of r²SCAN+rVV10. A film is a bulk cell, strained from its own composition's stress-free polar phase. This phase takes its lowest orientation on that plane in r²SCAN+rVV10, while the polar one that it's set against isn't turned. The other methods mostly keep that orientation, which needn't be their lowest. The nearest checks against measurements follow, for r²SCAN+rVV10. The tetragonal phase's energy over the monoclinic's at 0 K, against the heats of that change in hot HfO2 and ZrO2: 28% too high on 2 values (mark 30%); the change is 98% off. This missed our marks. Whether the dopants with which one lab found a high remanent polarisation (Y, La, Sr, Ba, Nd, Sm and Er) favour polar over monoclinic HfO2, at 6.25%, more than those with a low one (Al, Ga, In, Mg, Co and Ni): 42 of 42 pairs go the right way. This met our marks. The order within either group wasn't tested. Which way HfO2's phases move with more Y, Sr, Ba, Mg or Ce, against experiment: 5 of 6 go the right way. This met our marks. The wrong one is Mg's."], "members": [{"member": "n = 0 (Zr32O64)", "r²SCAN+rVV10": 0.0, "r²SCAN": 0.0, "PBEsol": 0.0, "LDA": 0.0, "HSE06": 0.0}, {"member": "n = 1 (Zr31MgO63)", "r²SCAN+rVV10": 0.0, "r²SCAN": 0.0, "PBEsol": 0.0, "LDA": 0.0, "HSE06": 0.0}, {"member": "n = 2 (Zr30Mg2O62)", "note": "The polar phase isn't kept in LDA.", "r²SCAN+rVV10": -1.3, "r²SCAN": -1.3, "PBEsol": -1.2, "HSE06": -1.2}], "agreement": {"margin": 2.0, "all methods": {"on_each_member's_sign": {"agree": 0, "disagree": 0, "too_close_to_tell": 3}, "on_each_pair's_order": {"agree": 0, "disagree": 0, "too_close_to_tell": 3}}, "r²SCAN against r²SCAN+rVV10": {"on_each_member's_sign": {"agree": 0, "disagree": 0, "too_close_to_tell": 3}, "on_each_pair's_order": {"agree": 0, "disagree": 0, "too_close_to_tell": 3}, "mean_difference": 0.0, "mean_absolute_difference_as_percent_of_the_mean_size": null, "mean_absolute_difference_in_changes_between_members_as_percent_of_their_mean_size": null}, "PBEsol against r²SCAN+rVV10": {"on_each_member's_sign": {"agree": 0, "disagree": 0, "too_close_to_tell": 3}, "on_each_pair's_order": {"agree": 0, "disagree": 0, "too_close_to_tell": 3}, "mean_difference": 0.0333, "mean_absolute_difference_as_percent_of_the_mean_size": null, "mean_absolute_difference_in_changes_between_members_as_percent_of_their_mean_size": null}, "HSE06 against r²SCAN+rVV10": {"on_each_member's_sign": {"agree": 0, "disagree": 0, "too_close_to_tell": 3}, "on_each_pair's_order": {"agree": 0, "disagree": 0, "too_close_to_tell": 3}, "mean_difference": 0.0333, "mean_absolute_difference_as_percent_of_the_mean_size": null, "mean_absolute_difference_in_changes_between_members_as_percent_of_their_mean_size": null}, "LDA against r²SCAN+rVV10": {"on_each_member's_sign": {"agree": 0, "disagree": 0, "too_close_to_tell": 2}, "on_each_pair's_order": {"agree": 0, "disagree": 0, "too_close_to_tell": 1}, "mean_difference": 0.0, "mean_absolute_difference_as_percent_of_the_mean_size": null, "mean_absolute_difference_in_changes_between_members_as_percent_of_their_mean_size": null}}}, {"quantity": "the polar phase's gap, in eV", "methods_and_checks": ["DFT, from structures that the learned potential PET-MAD proposed. Each semilocal functional has its own relaxations, and any other method is a single point on those of r²SCAN+rVV10. A film is a bulk cell, strained from its own composition's stress-free polar phase. The gap counts a defect's level. The nearest checks against measurements follow. The HSE06 gap, against a film of Hf0.5Zr0.5O2: 6% too high on 1 value (mark 10%). This met our marks."], "members": [{"member": "n = 0 (Zr32O64)", "r²SCAN+rVV10": 4.4, "r²SCAN": 4.4, "PBEsol": 3.87, "LDA": 3.9, "HSE06": 5.52}, {"member": "n = 1 (Zr31MgO63)", "r²SCAN+rVV10": 4.0, "r²SCAN": 4.06, "PBEsol": 3.59, "LDA": 3.56, "HSE06": 5.14}, {"member": "n = 2 (Zr30Mg2O62)", "note": "The polar phase isn't kept in LDA.", "r²SCAN+rVV10": 4.17, "r²SCAN": 4.19, "PBEsol": 3.68, "HSE06": 5.27}], "agreement": {"margin": 0.03, "all methods": {"on_each_member's_sign": {"agree": 3, "disagree": 0}, "on_each_pair's_order": {"agree": 3, "disagree": 0}}, "r²SCAN against r²SCAN+rVV10": {"on_each_member's_sign": {"agree": 3, "disagree": 0}, "on_each_pair's_order": {"agree": 3, "disagree": 0}, "mean_difference": 0.0267, "mean_absolute_difference_as_percent_of_the_mean_size": 0.6, "mean_absolute_difference_in_changes_between_members_as_percent_of_their_mean_size": 15.0}, "PBEsol against r²SCAN+rVV10": {"on_each_member's_sign": {"agree": 3, "disagree": 0}, "on_each_pair's_order": {"agree": 3, "disagree": 0}, "mean_difference": -0.477, "mean_absolute_difference_as_percent_of_the_mean_size": 11.4, "mean_absolute_difference_in_changes_between_members_as_percent_of_their_mean_size": 30.0}, "HSE06 against r²SCAN+rVV10": {"on_each_member's_sign": {"agree": 3, "disagree": 0}, "on_each_pair's_order": {"agree": 3, "disagree": 0}, "mean_difference": 1.12, "mean_absolute_difference_as_percent_of_the_mean_size": 26.7, "mean_absolute_difference_in_changes_between_members_as_percent_of_their_mean_size": 10.0}, "LDA against r²SCAN+rVV10": {"on_each_member's_sign": {"agree": 2, "disagree": 0}, "on_each_pair's_order": {"agree": 1, "disagree": 0}, "mean_difference": -0.47, "mean_absolute_difference_as_percent_of_the_mean_size": 11.2, "mean_absolute_difference_in_changes_between_members_as_percent_of_their_mean_size": 15.0}}}, {"quantity": "the barrier to uniform reversal by the tetragonal structure, in meV per formula unit", "methods_and_checks": ["DFT, from structures that the learned potential PET-MAD proposed. Each semilocal functional has its own relaxations, and any other method is a single point on those of r²SCAN+rVV10. A film is a bulk cell, strained from its own composition's stress-free polar phase. A barrier is its top over the starting state, so it leaves out the larger climb from any lower structure on the way. Barriers have no measured values. The nearest checks against measurements follow, for r²SCAN+rVV10. The steepest slope of a uniform reversal's energy against its polarisation, on the route where it's least, against the coercive fields along c of (111) HfO2 films with Ce, Y or Zr: 7.7 times as large on 5 values (mark 50%). This missed our marks. Films switch by nuclei and moving walls."], "members": [{"member": "n = 0 (Zr32O64)", "r²SCAN+rVV10": 42.7, "r²SCAN": 41.2, "PBEsol": 42.0, "LDA": 39.8, "HSE06": 41.2}, {"member": "n = 1 (Zr31MgO63)", "r²SCAN+rVV10": 31.2, "r²SCAN": 31.2, "PBEsol": 30.5, "LDA": 26.5, "HSE06": 30.6}, {"member": "n = 2 (Zr30Mg2O62)", "note": "The polar phase isn't kept in LDA.", "r²SCAN+rVV10": 13.5, "r²SCAN": 14.9, "PBEsol": 14.2, "HSE06": 15.9}], "agreement": {"margin": 2.0, "all methods": {"on_each_member's_sign": {"agree": 3, "disagree": 0}, "on_each_pair's_order": {"agree": 3, "disagree": 0}}, "r²SCAN against r²SCAN+rVV10": {"on_each_member's_sign": {"agree": 3, "disagree": 0}, "on_each_pair's_order": {"agree": 3, "disagree": 0}, "mean_difference": -0.0333, "mean_absolute_difference_as_percent_of_the_mean_size": 3.3, "mean_absolute_difference_in_changes_between_members_as_percent_of_their_mean_size": 9.9}, "PBEsol against r²SCAN+rVV10": {"on_each_member's_sign": {"agree": 3, "disagree": 0}, "on_each_pair's_order": {"agree": 3, "disagree": 0}, "mean_difference": -0.233, "mean_absolute_difference_as_percent_of_the_mean_size": 2.4, "mean_absolute_difference_in_changes_between_members_as_percent_of_their_mean_size": 4.8}, "HSE06 against r²SCAN+rVV10": {"on_each_member's_sign": {"agree": 3, "disagree": 0}, "on_each_pair's_order": {"agree": 3, "disagree": 0}, "mean_difference": 0.1, "mean_absolute_difference_as_percent_of_the_mean_size": 5.1, "mean_absolute_difference_in_changes_between_members_as_percent_of_their_mean_size": 13.4}, "LDA against r²SCAN+rVV10": {"on_each_member's_sign": {"agree": 2, "disagree": 0}, "on_each_pair's_order": {"agree": 1, "disagree": 0}, "mean_difference": -3.8, "mean_absolute_difference_as_percent_of_the_mean_size": 10.3, "mean_absolute_difference_in_changes_between_members_as_percent_of_their_mean_size": 15.7}}}, {"quantity": "the barrier to uniform reversal across the cation planes, in meV per formula unit", "methods_and_checks": ["DFT, from structures that the learned potential PET-MAD proposed. Each semilocal functional has its own relaxations, and any other method is a single point on those of r²SCAN+rVV10. A film is a bulk cell, strained from its own composition's stress-free polar phase. A barrier is its top over the starting state, so it leaves out the larger climb from any lower structure on the way. Barriers have no measured values. The nearest checks against measurements follow, for r²SCAN+rVV10. The steepest slope of a uniform reversal's energy against its polarisation, on the route where it's least, against the coercive fields along c of (111) HfO2 films with Ce, Y or Zr: 7.7 times as large on 5 values (mark 50%). This missed our marks. Films switch by nuclei and moving walls."], "members": [{"member": "n = 0 (Zr32O64)", "r²SCAN+rVV10": 133.0, "r²SCAN": 145.4, "PBEsol": 138.3, "LDA": 137.2, "HSE06": 166.5}, {"member": "n = 1 (Zr31MgO63)", "r²SCAN+rVV10": 127.7, "r²SCAN": 138.2, "PBEsol": 131.5, "LDA": 130.5, "HSE06": 156.7}, {"member": "n = 2 (Zr30Mg2O62)", "note": "The polar phase isn't kept in LDA.", "r²SCAN+rVV10": 152.2, "r²SCAN": 160.8, "PBEsol": 151.8, "HSE06": 178.0}], "agreement": {"margin": 2.0, "all methods": {"on_each_member's_sign": {"agree": 3, "disagree": 0}, "on_each_pair's_order": {"agree": 3, "disagree": 0}}, "r²SCAN against r²SCAN+rVV10": {"on_each_member's_sign": {"agree": 3, "disagree": 0}, "on_each_pair's_order": {"agree": 3, "disagree": 0}, "mean_difference": 10.5, "mean_absolute_difference_as_percent_of_the_mean_size": 7.6, "mean_absolute_difference_in_changes_between_members_as_percent_of_their_mean_size": 15.5}, "PBEsol against r²SCAN+rVV10": {"on_each_member's_sign": {"agree": 3, "disagree": 0}, "on_each_pair's_order": {"agree": 3, "disagree": 0}, "mean_difference": 2.9, "mean_absolute_difference_as_percent_of_the_mean_size": 2.3, "mean_absolute_difference_in_changes_between_members_as_percent_of_their_mean_size": 23.3}, "HSE06 against r²SCAN+rVV10": {"on_each_member's_sign": {"agree": 3, "disagree": 0}, "on_each_pair's_order": {"agree": 3, "disagree": 0}, "mean_difference": 29.4, "mean_absolute_difference_as_percent_of_the_mean_size": 21.4, "mean_absolute_difference_in_changes_between_members_as_percent_of_their_mean_size": 31.4}, "LDA against r²SCAN+rVV10": {"on_each_member's_sign": {"agree": 2, "disagree": 0}, "on_each_pair's_order": {"agree": 1, "disagree": 0}, "mean_difference": 3.5, "mean_absolute_difference_as_percent_of_the_mean_size": 2.7, "mean_absolute_difference_in_changes_between_members_as_percent_of_their_mean_size": 26.4}}}, {"quantity": "the barrier on the lowest free path found, in meV per formula unit", "methods_and_checks": ["DFT, from structures that the learned potential PET-MAD proposed. Each semilocal functional has its own relaxations, and any other method is a single point on those of r²SCAN+rVV10. A film is a bulk cell, strained from its own composition's stress-free polar phase. A barrier is its top over the starting state, so it leaves out the larger climb from any lower structure on the way. On a free path the rows of atoms needn't reverse in step, so its barrier depends on the cell's size. The main method is r²SCAN+rVV10. The other methods have only the saddle that is highest in the main one. Barriers have no measured values. The nearest checks against measurements follow, for r²SCAN+rVV10. The steepest slope of a uniform reversal's energy against its polarisation, on the route where it's least, against the coercive fields along c of (111) HfO2 films with Ce, Y or Zr: 7.7 times as large on 5 values (mark 50%). This missed our marks. Films switch by nuclei and moving walls."], "members": [{"member": "n = 0 (Zr32O64)", "r²SCAN+rVV10": 42.4, "PBEsol": 41.7, "LDA": 39.4, "HSE06": 40.9}, {"member": "n = 1 (Zr31MgO63)", "note": "Its rows are in step at its top.", "r²SCAN+rVV10": 28.6, "r²SCAN": 29.3, "PBEsol": 28.0, "LDA": 22.9, "HSE06": 29.3}, {"member": "n = 2 (Zr30Mg2O62)", "note": "The polar phase isn't kept in LDA.", "r²SCAN+rVV10": 10.3, "r²SCAN": 11.6, "PBEsol": 10.7, "HSE06": 12.5}]}, {"quantity": "the polarisation that reverses by the tetragonal structure, in μC/cm²", "methods_and_checks": ["DFT, from structures that the learned potential PET-MAD proposed. Each semilocal functional has its own relaxations, and any other method is a single point on those of r²SCAN+rVV10. A film is a bulk cell, strained from its own composition's stress-free polar phase. The nearest checks against measurements follow, for r²SCAN+rVV10. The polarisation by the tetragonal route, against spontaneous ones inferred from Y-doped HfO2 films: 12% off on 3 values (mark 20%). This met our marks. That polarisation, against √3 times the remanent one of (111) HfO2 films with Ce, Y or Zr: 2.1 times as large on 5 values (mark 20%); the changes are 46% off; 2 of 2 go the right way. This missed our marks. A remanent value counts only the part of a film that is polar and switches."], "members": [{"member": "n = 0 (Zr32O64)", "r²SCAN+rVV10": 53.7, "r²SCAN": 51.7, "PBEsol": 54.5, "LDA": 56.4}, {"member": "n = 1 (Zr31MgO63)", "r²SCAN+rVV10": 49.1, "r²SCAN": 47.2, "PBEsol": 49.9, "LDA": 51.5}, {"member": "n = 2 (Zr30Mg2O62)", "note": "The polar phase isn't kept in LDA.", "r²SCAN+rVV10": 43.9, "r²SCAN": 42.8, "PBEsol": 45.1}], "agreement": {"margin": 0.3, "all methods": {"on_each_member's_sign": {"agree": 3, "disagree": 0}, "on_each_pair's_order": {"agree": 3, "disagree": 0}}, "r²SCAN against r²SCAN+rVV10": {"on_each_member's_sign": {"agree": 3, "disagree": 0}, "on_each_pair's_order": {"agree": 3, "disagree": 0}, "mean_difference": -1.67, "mean_absolute_difference_as_percent_of_the_mean_size": 3.4, "mean_absolute_difference_in_changes_between_members_as_percent_of_their_mean_size": 9.2}, "PBEsol against r²SCAN+rVV10": {"on_each_member's_sign": {"agree": 3, "disagree": 0}, "on_each_pair's_order": {"agree": 3, "disagree": 0}, "mean_difference": 0.933, "mean_absolute_difference_as_percent_of_the_mean_size": 1.9, "mean_absolute_difference_in_changes_between_members_as_percent_of_their_mean_size": 4.1}, "LDA against r²SCAN+rVV10": {"on_each_member's_sign": {"agree": 2, "disagree": 0}, "on_each_pair's_order": {"agree": 1, "disagree": 0}, "mean_difference": 2.55, "mean_absolute_difference_as_percent_of_the_mean_size": 5.0, "mean_absolute_difference_in_changes_between_members_as_percent_of_their_mean_size": 6.5}}}, {"quantity": "the polarisation that reverses across the cation planes, in μC/cm²", "methods_and_checks": ["DFT, from structures that the learned potential PET-MAD proposed. Each semilocal functional has its own relaxations, and any other method is a single point on those of r²SCAN+rVV10. A film is a bulk cell, strained from its own composition's stress-free polar phase. The nearest checks against measurements follow, for r²SCAN+rVV10. The polarisation by the tetragonal route, against spontaneous ones inferred from Y-doped HfO2 films: 12% off on 3 values (mark 20%). This met our marks. That polarisation, against √3 times the remanent one of (111) HfO2 films with Ce, Y or Zr: 2.1 times as large on 5 values (mark 20%); the changes are 46% off; 2 of 2 go the right way. This missed our marks. A remanent value counts only the part of a film that is polar and switches."], "members": [{"member": "n = 0 (Zr32O64)", "r²SCAN+rVV10": 66.4, "r²SCAN": 67.8, "PBEsol": 66.2, "LDA": 66.1}, {"member": "n = 1 (Zr31MgO63)", "r²SCAN+rVV10": 65.6, "r²SCAN": 67.0, "PBEsol": 65.5, "LDA": 65.5}, {"member": "n = 2 (Zr30Mg2O62)", "note": "The polar phase isn't kept in LDA.", "r²SCAN+rVV10": 72.3, "r²SCAN": 72.7, "PBEsol": 71.7}], "agreement": {"margin": 0.3, "all methods": {"on_each_member's_sign": {"agree": 3, "disagree": 0}, "on_each_pair's_order": {"agree": 3, "disagree": 0}}, "r²SCAN against r²SCAN+rVV10": {"on_each_member's_sign": {"agree": 3, "disagree": 0}, "on_each_pair's_order": {"agree": 3, "disagree": 0}, "mean_difference": 1.07, "mean_absolute_difference_as_percent_of_the_mean_size": 1.6, "mean_absolute_difference_in_changes_between_members_as_percent_of_their_mean_size": 14.9}, "PBEsol against r²SCAN+rVV10": {"on_each_member's_sign": {"agree": 3, "disagree": 0}, "on_each_pair's_order": {"agree": 3, "disagree": 0}, "mean_difference": -0.3, "mean_absolute_difference_as_percent_of_the_mean_size": 0.4, "mean_absolute_difference_in_changes_between_members_as_percent_of_their_mean_size": 7.5}, "LDA against r²SCAN+rVV10": {"on_each_member's_sign": {"agree": 2, "disagree": 0}, "on_each_pair's_order": {"agree": 1, "disagree": 0}, "mean_difference": -0.2, "mean_absolute_difference_as_percent_of_the_mean_size": 0.3, "mean_absolute_difference_in_changes_between_members_as_percent_of_their_mean_size": 25.0}}}]}